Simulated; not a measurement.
{"formula": "Y12Cr5C15", "space_group": "P-62m", "property": "relaxed structure and formation energy", "method": {"name": "r²SCAN", "program": "dft", "known_error": "On magnetic metals in our tests, it missed measured formation enthalpies by 0.08 eV per atom and volumes by 2% on average. Its competing phases and elements may have used any of our builds. Put on one zero, their energies agreed within 0.13 meV per atom in nine of ten, but about one magnetic run in fifty ended in another state."}, "notes": ["A learned potential took the relaxation's first steps, and DFT finished it. No distortion of lower symmetry was looked for, except any that an order of spins or orbitals brings, so the crystal may be unstable against one.", "The hull is built from a list of measured and predicted phases of these elements, in the same method. Most of those were relaxed by a learned potential and then loosely by DFT, which in a few left the potential's cell as it was.", "In our tests the cohesive energies of 22 transition metals missed by 0.4 eV per atom on average, and a compound carries its elements' errors in proportion.", "The states at the Fermi level are averaged over about 0.1 eV.", "A label such as Y1 counts that element's sites, in the structure's order.", "The formation energy is relative to hcp Y (ferromagnetic in r²SCAN, unlike the real metal; the moments lower that metal by about 40 meV per Y atom), antiferromagnetic bcc Cr and graphite.", "Our list of phases has no other structure of this formula, so none was compared.", "r²SCAN puts the magnetic metals Cr, Fe and Co too low in energy beside many of their compounds, so one that has been made can seem unstable, most of all where that element is among its competing phases. In our tests, the formation energies of CoSb, Co₂P, Zr₂Co, HfCo₂, FeGe, FeSi and Cr₃Si lay about 0.1 to 0.2 eV per atom above measured ones, but those of Pt's alloys with Cr or Fe (CrPt₃, FePt, FePt₃ and Fe₃Pt) lay about as far below."], "caution": "Some of these results are doubtful; see the notes after them.", "values": {"formation_energy_eV_per_atom": -0.419, "energy_above_hull_meV_per_atom": 0, "cohesive_energy_eV_per_atom": 6.08, "band_gap_eV": 0.0, "states_at_fermi_level_per_eV_per_atom": 0.21, "unenhanced_sommerfeld_coefficient_mJ_per_K2_per_mol_of_atoms": 0.5, "density_g_per_cm3": 5.14, "volume_Å3_per_atom": 15.22, "magnetic_order": "antiferromagnetic", "kind_of_order_is_decided_in_this_method": true, "net_moment_μB_per_formula_unit": 0.0, "dimensions_of_bonding": 3, "is_polar": false, "nearest_neighbours_Å": {"C–C": 1.34, "Cr–C": 1.8, "Y–C": 2.37}, "neighbours": {"Y1": "4 C at 2.54 Å, 4 Cr at 3.19 Å and 4 Y at 3.47 Å", "Y2": "8 C at 2.55 to 2.76 Å and 2 Cr at 3.14 Å", "Y3": "6 C at 2.37 to 2.81 Å, 3 Cr (1 at 3.10 and 2 at 3.21 Å) and 5 Y (1 at 3.39, 2 at 3.41 and 2 at 3.47 Å)", "Cr1": "3 C at 1.80 Å and 9 Y (3 at 3.14 and 6 at 3.21 Å)", "Cr2": "3 C (1 at 1.88 and 2 at 1.92 Å), 2 Cr at 2.61 Å and 6 Y (2 at 3.10 and 4 at 3.19 Å)", "C1": "2 Cr at 1.92 Å (85° apart) and 4 Y (2 at 2.37 and 2 at 2.54 Å)", "C2": "1 C at 1.34 Å and 6 Y (2 at 2.55, 2 at 2.60 and 2 at 2.81 Å)", "C3": "1 C at 1.34 Å, 1 Cr at 1.88 Å (C–C–Cr 180°) and 4 Y (2 at 2.47 and 2 at 2.76 Å)", "C4": "1 Cr at 1.80 Å and 5 Y (3 at 2.54, 1 at 2.72 and 1 at 2.74 Å)"}, "lowest_mixture_of_other_formulas": [{"formula": "Y2Cr2C3", "space_group": "C2/m", "share_of_atoms": 0.375, "formation_energy_eV_per_atom": -0.346, "structure_is_from": "the Materials Project"}, {"formula": "Y3CrC3", "space_group": "Cmcm", "share_of_atoms": 0.344, "formation_energy_eV_per_atom": -0.421, "structure_is_from": "Alexandria"}, {"formula": "Y3C4", "space_group": "P4/mnc", "share_of_atoms": 0.281, "formation_energy_eV_per_atom": -0.475, "structure_is_from": "the Materials Project"}], "energy_above_that_mixture_meV_per_atom": -11}, "structure": {"cell": {"a": 10.53, "c": 5.073}, "sites": [["Y", "3f", 0.2062, 0, 0], ["Y", "3f", 0.5742, 0, 0], ["Y", "6k", 0.1859, 0.4562, 0.5], ["Cr", "2c", "1/3", "2/3", 0], ["Cr", "3g", 0.8568, 0, 0.5], ["C", "3g", 0.2058, 0, 0.5], ["C", "3g", 0.5505, 0, 0.5], ["C", "3g", 0.6781, 0, 0.5], ["C", "6j", 0.1958, 0.4751, 0]], "relaxed_in": "r²SCAN", "before_relaxation": {"source": "a guess, made by putting other elements into another crystal's structure, and relaxing or resizing it with learned potentials", "space_group": "P-62m", "cell": {"a": 10.558, "c": 5.068}, "sites": [["Y", "3f", 0.2087, 0, 0], ["Y", "3f", 0.5715, 0, 0], ["Y", "6k", 0.1873, 0.4567, 0.5], ["Cr", "2c", "1/3", "2/3", 0], ["Cr", "3g", 0.8494, 0, 0.5], ["C", "3g", 0.2038, 0, 0.5], ["C", "3g", 0.5464, 0, 0.5], ["C", "3g", 0.6746, 0, 0.5], ["C", "6j", 0.1958, 0.4751, 0]]}}, "notes_on_the_results": {"notes": ["Through its 4 C, Y1 shares edges with 5 Y, and corners with 4 Y (Y–C–Y 95 to 180°) and 6 Cr. Through its 8 C, Y2 shares faces with 4 Y, edges with 7 Y and 2 Cr, and corners with 6 Y and 2 Cr. Through its 6 C, Y3 shares faces with 2 Y, edges with 6 Y and 1 Cr, and corners with 6 Y (Y–C–Y 78 to 172°) and 3 Cr. Through its 3 C, Cr1 shares edges with 3 Y, and corners with 9 Y. Through its 3 C, Cr2 shares edges with 2 Y, and corners with 8 Y and 2 Cr (Cr–C–Cr 85°).", "The relaxed crystal is itself among the listed phases, one built by analogy with a form of Y₁₂Mn₅C₁₅.", "DFT often gives a metal weak moments that the real one lacks, so this one's may not be real."]}, "run_times": {"relaxation_and_ground_state": ["The learned potential PET-OMat, first guess at the structure, which DFT may not use (32 atoms): 15 s on 4 vCPUs (AMD EPYC).", "r²SCAN single point (32 atoms, 45 k-points, spin-polarised): 59 s on 4 vCPUs (AMD EPYC).", "r²SCAN single point, 23 runs: from 12 s (32 atoms, 112 k-points, light settings) to 3.7 min (128 atoms, 32 k-points, spin-polarised, light settings) on 16 vCPUs (AMD EPYC), summing to 27 min.", "r²SCAN relaxation, 7 runs: from 33 s (32 atoms, 128 k-points, 7 steps) to 4.1 min (64 atoms, 4×4×4 k-mesh, spin-polarised, 7 steps) on 16 vCPUs (AMD EPYC), summing to 16 min.", "r²SCAN single point, with its SCF unconverged (64 atoms, 4×4×4 k-mesh, spin-polarised, light settings): 11 min on 16 vCPUs (AMD EPYC).", "r²SCAN single point (64 atoms, 4×4×4 k-mesh, spin-polarised, light settings): 34 min on 16 vCPUs (AMD EPYC).", "r²SCAN single point with band energies (64 atoms, 5×5×5 k-mesh, bands at 56 k-points, spin-polarised): 4.8 min on 16 vCPUs (AMD EPYC).", "Together these used 25 vCPU-hours."]}}